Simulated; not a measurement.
{"series": "Capture at the levels of S_O–v_O in wurtzite ZnO", "what_changes": "the charge", "about": "These values are gathered from the members' own records, and the series may have further members that aren't given here. A pair of members is compared in the methods that have both. The methods disagree on it if two put it in opposite orders, each by more than any stated margin, and it's otherwise too close to tell if one is within that margin. Signs are counted likewise. A percentage is null where the mean size is within the margin. Agreement between methods doesn't show that they're right.", "quantities": [{"quantity": "the level above the valence band, in eV", "methods_and_checks": ["DFT, in supercells of 120 to 224 sites, with the screened hybrid HSE06, r²SCAN with 1/ε∞ of exact exchange (DD-r²SCAN), the middle-range hybrid HISS and plain r²SCAN. Each has its own band edges and its own curves, along the line between the two charges' minima. A small v is a vacancy. HSE06's levels passed their lab check, missing 55 measured ones, mostly in Si, Ge and GaN, by 0.13 eV on average (10% of the gap), while HISS's and r²SCAN's failed it. HSE06's differences within a host missed by 0.14 eV, nearly their own mean size, its only three in oxides were about 0.4 eV too shallow, and no gate oxide or silicon nitride was checked."], "members": [{"member": "(+2/+1)", "note": "+1 is never the stable charge. Its own record has further notes.", "HSE06": 1.94, "DD-r²SCAN": 2.44, "HISS": 2.59}, {"member": "(+1/0)", "note": "+1 is never the stable charge.", "HSE06": 1.4, "DD-r²SCAN": 1.94, "HISS": 2.05, "r²SCAN": 0.46}]}, {"quantity": "the mean of the two charges' relaxation energies, in eV", "methods_and_checks": ["DFT, in supercells of 120 to 224 sites, with the screened hybrid HSE06, r²SCAN with 1/ε∞ of exact exchange (DD-r²SCAN), the middle-range hybrid HISS and plain r²SCAN. Each has its own band edges and its own curves, along the line between the two charges' minima. A small v is a vacancy. These missed their lab check: 20 in HSE06, mostly in GaN, were too large by 0.17 eV on average (53% of their mean), as an offset and not a factor, though changes within a host were good to 28%."], "members": [{"member": "(+2/+1)", "note": "+1 is never the stable charge. Its own record has further notes. HSE06's, DD-r²SCAN's, HISS's and r²SCAN's rest on an extended curve.", "HSE06": 1.19, "DD-r²SCAN": 1.24, "HISS": 1.3}, {"member": "(+1/0)", "note": "+1 is never the stable charge.", "HSE06": 1.03, "DD-r²SCAN": 1.11, "HISS": 1.2, "r²SCAN": 0.83}]}, {"quantity": "the classical barrier to capturing an electron, in eV, where the level is in the gap and the curves give one under 2.5", "methods_and_checks": ["DFT, in supercells of 120 to 224 sites, with the screened hybrid HSE06, r²SCAN with 1/ε∞ of exact exchange (DD-r²SCAN), the middle-range hybrid HISS and plain r²SCAN. Each has its own band edges and its own curves, along the line between the two charges' minima. A small v is a vacancy. These missed their lab check: half of 16 in HSE06 were 0.12 to 2.3 eV where the measured activation energy is under 0.09, so a high one doesn't show that the real capture is slow."], "members": [{"member": "(+2/+1)", "note": "+1 is never the stable charge. Its own record has further notes. HSE06's, DD-r²SCAN's, HISS's and r²SCAN's rest on an extended curve.", "HSE06": 0.06, "DD-r²SCAN": 0.02, "HISS": 0.03}, {"member": "(+1/0)", "note": "+1 is never the stable charge. HSE06's rests on an extended curve.", "HSE06": 0.0, "DD-r²SCAN": 0.03, "HISS": 0.01, "r²SCAN": 0.0}]}, {"quantity": "the classical barrier to capturing a hole, in eV, where the level is in the gap and the curves give one under 2.5", "methods_and_checks": ["DFT, in supercells of 120 to 224 sites, with the screened hybrid HSE06, r²SCAN with 1/ε∞ of exact exchange (DD-r²SCAN), the middle-range hybrid HISS and plain r²SCAN. Each has its own band edges and its own curves, along the line between the two charges' minima. A small v is a vacancy. These missed their lab check: half of 16 in HSE06 were 0.12 to 2.3 eV where the measured activation energy is under 0.09, so a high one doesn't show that the real capture is slow."], "members": [{"member": "(+2/+1)", "note": "+1 is never the stable charge. Its own record has further notes.", "r²SCAN": 0.01}, {"member": "(+1/0)", "note": "+1 is never the stable charge.", "HSE06": 0.06, "r²SCAN": 0.04}]}]}